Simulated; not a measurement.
{"formula": "Ba2La3Si3O12F", "space_group": "P6_3/m", "property": "band gap under pressure", "method": {"name": "r²SCAN, from cells of slightly less and more volume with the shape and atoms relaxed, at 0 K", "program": "dft", "known_error": "In our tests of r²SCAN on nine mostly stiff crystals without moments, the gap's dE/d ln V was on average 1.0 eV from the measured one and its dE/dP 7 meV per GPa, though a soft crystal's error per GPa can be many times that."}, "notes": ["The remaining notes are on the crystal's structure and ground state.", "The gap in r²SCAN is typically 20 to 30% too narrow, by our tests."], "structure": {"cell": {"a": 9.937, "c": 7.395}, "sites": [["Ba", "4f", "1/3", "2/3", 0.0029], ["La", "6h", 0.2566, 0.0071, 0.25], ["Si", "6h", 0.0193, 0.638, 0.25], ["O", "6h", 0.0906, 0.5211, 0.25], ["O", "6h", 0.457, 0.2882, 0.25], ["O", "12i", 0.0866, 0.7555, 0.0752], ["F", "2a", 0, 0, 0.25]], "relaxed_in": "r²SCAN", "starting_structure": "a calculated one from the Open Quantum Materials Database"}, "values": {"gap_slope_with_pressure_meV_per_GPa": 48.9, "gap_slope_with_log_volume_eV": -5.26, "least_direct_gap_slope_with_log_volume_eV": -5.26, "hydrostatic_bulk_modulus_GPa": 108}, "ground_state": {"method": "r²SCAN", "program": "dft", "energy_above_hull_meV_per_atom": 0, "band_gap_eV": 5.35, "magnetic_order": "none"}, "notes_on_the_results": {"notes": ["With 2% less and more volume (steps of 0.02 in ln V), and the shape and atoms relaxed, the pressure changes by +2.26 and −2.04 GPa, which is a bulk modulus of 108 GPa. Each 1% of volume changes a by 0.32% and c by 0.37%.", "The r²SCAN gap changes by +103 meV when squeezed and by −107 meV when stretched, so dE/d ln V is −5.26 eV and dE/dP is 48.9 meV per GPa.", "The gap stays direct, so the least direct gap has nearly the same slope."]}, "run_times": {"this_property": ["r²SCAN relaxation in a fixed cell, 5 runs (42 atoms, 80 k-points): from 20 s (2 steps) to 61 s (6 steps) on 16 vCPUs (AMD EPYC), summing to 2.7 min.", "r²SCAN single point with band energies, 3 runs (42 atoms, 3×3×3 k-mesh, bands at 21 k-points): 16 to 19 s each on 16 vCPUs (AMD EPYC), summing to 52 s.", "Together these used 58 vCPU-minutes."]}}